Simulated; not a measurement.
{"formula": "PbTe", "space_group": "Fm-3m", "property": "relaxed structure and ground state", "method": {"name": "r²SCANh", "program": "dft", "in_general": "The crystal is relaxed with density functional theory in a plane-wave PAW code, using r²SCANh, a hybrid of r²SCAN with a tenth of exact exchange, with spin. DFT starts from a learned potential's guess (PET-MAD or PET-OMat) where that lies near the starting structure, and from the starting structure too where the guess goes far. A few collinear magnetic orders are tried wherever a moment survives, and the relaxation keeps the starting symmetry unless such an order lowers it. All this is at 0 K, for perfectly ordered crystals, without zero-point energy, spin–orbit coupling, a Hubbard U or long-range dispersion forces. Here r²SCAN relaxes each crystal first and searches its magnetic orders. r²SCANh then relaxes it again on a coarser k-mesh, and its energy is corrected to the usual mesh by the change that r²SCAN shows between the two. That leaves an error of about 2 meV per atom in an insulator, and up to 20 in a metal. Where both functionals give a crystal no moments and a gap of over 0.15 eV, and r²SCAN shows that the coarser mesh displaces its structure, that is corrected in the same way.", "caveats": ["Spin–orbit coupling, which is left out, may narrow this gap. In our tests on 186 insulators with lead, pooled over methods from PBE and r²SCAN to hybrids and G₀W₀, it took 0.3 eV off the gap in the median, and up to 1.4."]}, "structure": {"cell": {"a": 6.523}, "sites": [["Pb", "4a", 0, 0, 0], ["Te", "4b", 0.5, 0.5, 0.5]], "relaxed_in": "r²SCANh", "starting_structure": "a measured one from the Crystallography Open Database", "before_relaxation": {"space_group": "Fm-3m", "cell": {"a": 6.454}, "sites": [["Pb", "4a", 0, 0, 0], ["Te", "4b", 0.5, 0.5, 0.5]]}}, "values": {"volume_Å3_per_atom": 34.69, "density_g_per_cm3": 8.01, "formation_energy_eV_per_atom": -0.522, "band_gap_eV": 1.41, "least_direct_gap_eV": 1.41, "magnetic_order": "none"}, "measured": ["Measured at 298 K: a = 6.454 Å (Noda et al., Acta Crystallographica C, 1987; COD 9011358). The relaxed volume is 3.2% larger."], "notes_on_the_results": {"notes": ["Relaxed PbTe: space group Fm-3m, 2 atoms in the primitive cell, 34.69 Å³ per atom, 8.01 g/cm³", "Neighbours: Pb has 6 Te at 3.26 Å [PbTe₆ octahedron]. Te has 6 Pb at 3.26 Å.", "Formation energy: −0.522 eV per atom, from fcc Pb (space group Fm-3m) and trigonal Te (space group P3_121).", "Magnetism: no moments.", "r²SCAN had relaxed the crystal to 34.90 Å³ per atom.", "Band gap (r²SCANh): 1.41 eV, direct, at L. Spin–orbit coupling, which is left out, may narrow this gap. In our tests on 186 insulators with lead, pooled over methods from PBE and r²SCAN to hybrids and G₀W₀, it took 0.3 eV off the gap in the median, and up to 1.4. On this structure r²SCAN's gap is 1.08 eV, and direct."]}, "run_times": {"this_calculation": ["r²SCAN single point, 4 runs (2 atoms): from 1 s to 2 s (both of those: 8×8×8 k-mesh) on 4 vCPUs (Intel Xeon), summing to 6 s.", "r²SCAN relaxation (2 atoms, 5×5×5 k-mesh, 4 steps): 5 s on 4 vCPUs (Intel Xeon).", "r²SCANh relaxation (2 atoms, 4×4×4 k-mesh, 3 steps): 7 s on 16 vCPUs (Intel Xeon).", "r²SCAN single point with band energies, 2 runs (2 atoms, 5×5×5 k-mesh): 2 s (bands at 47 k-points) and 2 s (bands at 13 k-points) on 4 vCPUs (Intel Xeon).", "r²SCANh single point with band energies (2 atoms, 6×6×6 k-mesh, bands at 1 k-point): 22 s on 16 vCPUs (Intel Xeon).", "Together these used 8.7 vCPU-minutes."]}}